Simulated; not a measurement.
{"material": "amorphous SiO₂/largely crystalline HfO₂ with an oxide layer of 50% Al and 50% Ce, at 10.9×10¹⁴ cations/cm²", "family": "thinner and thicker dipole layers between amorphous silica and largely crystalline hafnia", "design": {"dopant": "Al", "codopant": "Ce", "share": 50, "cations": 12}, "added_cations_1e14_per_cm2": {"Al": 5.44, "Ce": 5.44}, "method": "Learned potentials made this structure. NEP89 quenched the two films, and PET-MAD relaxed them, and then, with every mass set to 25 u, melted the middle of the stack at 5000 K, held it at 3200 K for 4.5 ps, cooled it to 1400 K in 9 ps and then to 100 K, and relaxed it. r²SCAN at 500 eV (PAW, Γ point, dipole correction) then relaxed it for up to 12 steps, towards 0.12 eV/Å. Atoms tagged 0 stayed where the potentials put them, and those tagged 2 moved as one body. The undoped stacks' and crystalline oxides' values were calculated beforehand in the DFT code, with the same PAW files. A threshold shift is the vacuum step of a blank, which is the same stack with a layer of HfO₂, less this stack's. The blank's layer has as many cations as this one. What HSE06 adds to the blank is taken from a blank with eight. No cell was tested for whether bonds still join the silica to the hafnia.", "check_against_measurements": "At this dose the method failed its check. With La, Al and Y, mean shifts from the blank were 0.37 V off, where predicting no shift gives 0.29, though the three came out in the measured order. From the stack with no layer, which wasn't the check's zero, they were 0.20 V off. The measured values were interpolated or scaled from other doses, and the other elements and quantities are unchecked at this one. Measured with Al alone, in other stacks: +40 mV for each 10¹⁴/cm² (Suarez-Segovia et al., IEEE Electron Device Letters), and +0.12 V for 0.56 nm of its oxide (Zheng et al., IEEE Transactions on Electron Devices, 2022). No measured shift was compared for Ce.", "limits": "There is no silicon channel, gate metal or fixed charge, and the layer was put at the interface by hand. The potentials have no explicit long-range electrostatics. PET-MAD's energies favour large dipoles more than r²SCAN's do, so it probably exaggerates differences between layers. The slab's free faces can set its gap. The melt's height is fixed by an assumed volume for each oxide, which the added thickness mostly repeats.", "note": "This is one small glass. Its step scatters from glass to glass by 0.6 to 1.2 V, depending on the layer, so only the mean of many is a prediction. A state's shares are as the DFT code divides it among the atoms, and another division would give other shares.", "zero_of_the_shifts": "The blank only adds HfO₂ to HfO₂, which should shift nothing, yet its vacuum step lies 0.41 ± 0.05 V from that of the stack with no layer, for an unknown cause. So the zero of these shifts is unsure by about that much, and those from the blank were mostly more negative than the measured ones.", "threshold_shift_of_all_cells_V": {"mean": -0.475, "standard_error": 0.065, "cells": 122, "mean_from_the_stack_with_no_layer": -0.058}, "r2SCAN": {"vacuum_step_hafnia_less_silica_eV": -0.615, "slab_gap_eV": 1.373, "highest_filled_state_shares": {"O": 0.95, "Si": 0.01, "Hf": 0.02, "Ce": 0.01, "Al": 0.01}, "lowest_empty_state_shares": {"O": 0.03, "Si": 0.0, "Hf": 0.0, "Ce": 0.97, "Al": 0.0}, "threshold_shift_V": -1.042, "largest_force_left_eV_per_angstrom": 0.1, "dopants": {"Al": {"effective_coordination_number": 3.96, "oxygen_bond_angstrom": 1.762, "share_of_its_oxygens_on_Si": 0.27, "share_of_its_oxygens_on_Hf": 0.64}, "Ce": {"effective_coordination_number": 4.4, "oxygen_bond_angstrom": 2.184, "share_of_its_oxygens_on_Si": 0.41, "share_of_its_oxygens_on_Hf": 0.44}}, "Si_O_Si_bridges": 40, "oxygens_on_one_Si": 16, "O_O_bonds": 0}, "structure_from_the_learned_potentials": {"cell_angstrom": [10.5, 10.5, 30.0], "elements": "O O O O O O O O Si O Si O O O Si O Si O O Si O Si O O Si Si Si O O O Si O O O Si O Si O O O Si O O O O O O O O Si Si Si Si O Si O O O O Si O O Si O Si O Si O O O Si Si Hf O O Hf Hf O O O O Hf O O O O O Hf O Hf O O O O Hf O O Hf O Hf O Hf O O O O O O Hf O O O O Hf Hf Hf O Hf O O Hf O O O Hf O Hf O O O Hf Hf O O Hf O Hf O O O Hf O Hf O O Ce O O O Ce O O Ce Al O O Al Al Al Ce O O O O O O O O O Al O Ce O O Ce Al O", "tags": "001010101101101100101000000111100101010101101000101000101111001110101011212122221212212111121121211212122211222212112122112122122122112111121211111111111111111111111111111111111", "positions_angstrom": [[5.346, 7.885, 5.423], [6.791, 5.822, 5.824], [8.558, 8.02, 13.885], [0.037, 2.566, 6.639], [5.722, 2.072, 12.2], [3.437, 4.273, 8.058], [7.188, 6.68, 12.129], [1.665, 0.792, 5.671], [4.505, 5.403, 12.782], [6.888, 1.506, 10.052], [1.586, 2.216, 6.433], [7.305, 5.144, 9.833], [1.284, 9.685, 10.144], [2.336, 8.826, 7.169], [8.275, 1.023, 9.372], [1.602, 3.288, 9.734], [7.77, 0.373, 6.272], [4.191, 5.452, 5.799], [8.834, 0.086, 13.848], [1.474, 7.513, 7.646], [4.828, 0.003, 10.921], [8.383, 5.905, 6.093], [7.542, 0.557, 7.867], [5.347, 9.317, 7.619], [9.937, 8.491, 5.883], [5.214, 8.133, 8.734], [2.143, 9.734, 5.808], [9.673, 6.157, 12.313], [5.14, 5.476, 11.247], [3.839, 8.482, 9.572], [10.465, 10.168, 11.022], [5.153, 6.782, 7.819], [8.458, 3.424, 7.958], [0.125, 9.117, 14.976], [2.932, 2.97, 8.873], [0.829, 2.482, 14.406], [5.375, 6.476, 6.222], [10.27, 9.002, 12.18], [8.534, 5.994, 7.718], [2.521, 7.904, 11.69], [9.028, 3.075, 6.46], [4.152, 9.44, 18.833], [9.918, 4.714, 9.615], [8.937, 9.77, 5.973], [0.262, 0.991, 11.85], [9.098, 7.178, 5.346], [3.725, 9.862, 5.367], [1.899, 6.135, 6.866], [9.092, 10.247, 10.067], [8.52, 4.809, 8.829], [6.499, 6.185, 10.75], [2.922, 4.879, 6.627], [5.168, 9.394, 5.991], [10.449, 7.977, 7.338], [9.632, 9.215, 13.664], [0.84, 8.941, 5.104], [6.193, 7.666, 9.991], [9.517, 2.132, 9.717], [8.234, 5.555, 14.472], [0.053, 3.326, 10.232], [6.382, 10.398, 5.558], [2.355, 1.893, 7.819], [2.298, 8.402, 10.177], [4.211, 2.365, 9.776], [4.164, 1.058, 16.219], [8.192, 1.866, 5.764], [5.354, 1.533, 10.706], [2.261, 3.598, 5.835], [1.625, 7.254, 9.229], [8.988, 4.465, 5.609], [8.415, 6.567, 13.212], [5.387, 3.595, 15.183], [3.907, 2.475, 24.471], [4.072, 7.766, 20.837], [2.618, 4.228, 24.841], [5.494, 0.73, 19.355], [1.241, 4.227, 23.371], [0.119, 9.478, 23.074], [7.899, 5.971, 22.88], [7.894, 9.472, 22.88], [4.026, 0.607, 20.83], [3.904, 9.475, 24.471], [1.109, 6.531, 14.532], [5.372, 5.976, 23.073], [5.058, 7.726, 24.892], [9.853, 5.763, 19.301], [2.645, 9.476, 22.888], [8.219, 6.059, 20.791], [1.98, 6.424, 19.047], [8.352, 2.438, 17.428], [4.589, 5.675, 19.393], [7.863, 7.724, 24.832], [6.778, 0.745, 21.25], [3.876, 4.255, 21.328], [1.241, 7.728, 23.373], [6.791, 7.713, 21.254], [2.613, 0.726, 24.842], [2.863, 9.455, 20.694], [1.505, 7.71, 21.203], [3.909, 5.975, 24.469], [9.452, 9.525, 18.972], [6.492, 4.227, 23.366], [7.288, 1.828, 19.05], [10.304, 7.728, 24.896], [5.06, 4.226, 24.893], [2.615, 7.728, 24.844], [9.685, 2.799, 19.257], [1.419, 4.304, 21.042], [9.152, 9.475, 24.464], [2.649, 5.979, 22.887], [0.122, 2.478, 23.075], [5.368, 9.478, 23.076], [4.708, 2.662, 19.623], [9.154, 2.477, 24.464], [8.162, 2.44, 20.789], [0.342, 0.817, 19.437], [5.055, 0.727, 24.895], [2.953, 2.418, 20.759], [7.862, 0.728, 24.828], [10.302, 0.727, 24.892], [0.331, 7.74, 19.355], [6.716, 9.469, 19.263], [7.865, 4.229, 24.841], [10.224, 1.211, 17.352], [6.485, 0.728, 23.363], [7.896, 2.485, 22.88], [1.026, 2.613, 16.311], [0.124, 5.979, 23.08], [10.306, 4.225, 24.895], [1.517, 0.709, 21.238], [1.239, 0.727, 23.371], [9.154, 5.975, 24.466], [9.517, 3.654, 16.16], [6.718, 4.246, 21.078], [6.488, 7.727, 23.363], [3.005, 4.852, 12.593], [2.927, 6.02, 20.8], [2.497, 7.878, 16.585], [9.18, 4.242, 21.238], [2.647, 2.474, 22.889], [5.555, 7.714, 19.384], [5.369, 2.478, 23.075], [8.125, 9.51, 20.72], [4.895, 7.412, 17.455], [7.243, 6.544, 19.085], [8.896, 9.608, 16.768], [9.344, 7.785, 20.823], [7.722, 7.944, 16.717], [1.764, 2.232, 19.177], [1.25, 6.001, 12.561], [10.36, 7.572, 17.229], [7.578, 4.264, 17.867], [8.403, 5.991, 17.237], [10.412, 2.294, 12.954], [4.83, 2.034, 15.02], [5.307, 4.415, 13.785], [8.521, 3.858, 14.703], [10.472, 4.232, 20.031], [3.89, 8.836, 17.097], [6.944, 1.207, 13.782], [2.666, 1.56, 16.462], [1.454, 9.521, 19.234], [6.033, 9.812, 13.415], [6.985, 3.247, 15.38], [8.723, 2.713, 13.42], [4.717, 4.41, 16.364], [0.21, 3.623, 11.815], [9.339, 0.75, 20.871], [7.738, 0.84, 16.313], [5.219, 4.218, 20.185], [4.17, 9.99, 15.829], [3.282, 5.724, 17.274], [1.761, 4.389, 16.894], [4.559, 6.93, 13.345], [4.83, 8.749, 12.205], [0.958, 7.756, 15.786], [5.133, 1.195, 17.483]]}, "structure_after_r2SCAN": {"cell_angstrom": [10.5, 10.5, 30.0], "elements": "O O O O O O O O Si O Si O O O Si O Si O O Si O Si O O Si Si Si O O O Si O O O Si O Si O O O Si O O O O O O O O Si Si Si Si O Si O O O O Si O O Si O Si O Si O O O Si Si Hf O O Hf Hf O O O O Hf O O O O O Hf O Hf O O O O Hf O O Hf O Hf O Hf O O O O O O Hf O O O O Hf Hf Hf O Hf O O Hf O O O Hf O Hf O O O Hf Hf O O Hf O Hf O O O Hf O Hf O O Ce O O O Ce O O Ce Al O O Al Al Al Ce O O O O O O O O O Al O Ce O O Ce Al O", "tags": "001010101101101100101000000111100101010101101000101000101111001110101011212122221212212111121121211212122211222212112122112122122122112111121211111111111111111111111111111111111", "positions_angstrom": [[5.346, 7.885, 5.423], [6.791, 5.822, 5.824], [8.498, 8.071, 13.739], [0.037, 2.566, 6.639], [5.582, 2.106, 12.102], [3.437, 4.273, 8.058], [6.973, 6.769, 12.092], [1.665, 0.792, 5.671], [4.339, 5.499, 12.56], [6.886, 1.476, 10.061], [1.586, 2.216, 6.433], [7.314, 5.167, 9.857], [1.305, 9.735, 10.033], [2.336, 8.826, 7.169], [8.261, 1.021, 9.34], [1.602, 3.275, 9.743], [7.77, 0.373, 6.272], [4.191, 5.452, 5.799], [8.722, 0.148, 13.54], [1.474, 7.513, 7.646], [4.794, -0.02, 10.838], [8.383, 5.905, 6.093], [7.542, 0.557, 7.867], [5.347, 9.317, 7.619], [9.937, 8.491, 5.883], [5.214, 8.133, 8.734], [2.143, 9.734, 5.808], [9.418, 6.101, 12.144], [4.981, 5.668, 11.036], [3.836, 8.432, 9.569], [10.465, 10.176, 10.897], [5.153, 6.782, 7.819], [8.458, 3.424, 7.958], [0.006, 9.26, 14.74], [2.932, 2.97, 8.873], [0.504, 2.464, 14.386], [5.375, 6.476, 6.222], [10.211, 8.957, 11.986], [8.534, 5.994, 7.718], [2.426, 7.967, 11.662], [9.028, 3.075, 6.46], [3.638, 9.611, 18.461], [9.942, 4.712, 9.578], [8.937, 9.77, 5.973], [0.224, 0.971, 11.783], [9.098, 7.178, 5.346], [3.725, 9.862, 5.367], [1.899, 6.135, 6.866], [9.1, 10.235, 9.953], [8.52, 4.809, 8.829], [6.437, 6.262, 10.654], [2.922, 4.879, 6.627], [5.168, 9.394, 5.991], [10.449, 7.977, 7.338], [9.538, 9.282, 13.432], [0.84, 8.941, 5.104], [6.285, 7.734, 9.889], [9.496, 2.13, 9.689], [7.989, 5.633, 14.344], [0.042, 3.308, 10.201], [6.382, 10.398, 5.558], [2.355, 1.893, 7.819], [2.289, 8.431, 10.134], [4.214, 2.358, 9.712], [3.828, 1.168, 15.871], [8.192, 1.866, 5.764], [5.316, 1.504, 10.628], [2.261, 3.598, 5.835], [1.599, 7.257, 9.233], [8.988, 4.465, 5.609], [8.244, 6.625, 13.091], [5.107, 3.672, 14.863], [3.296, 2.644, 24.094], [3.511, 7.94, 20.482], [2.007, 4.397, 24.464], [4.955, 0.892, 19.02], [0.63, 4.396, 22.994], [-0.492, 9.646, 22.698], [7.288, 6.139, 22.504], [7.282, 9.641, 22.503], [3.44, 0.79, 20.458], [3.292, 9.644, 24.095], [0.746, 6.565, 14.292], [4.761, 6.145, 22.696], [4.446, 7.894, 24.515], [9.297, 5.921, 18.948], [2.034, 9.644, 22.512], [7.657, 6.218, 20.443], [1.46, 6.562, 18.694], [7.84, 2.574, 17.112], [4.071, 5.843, 19.046], [7.252, 7.893, 24.456], [6.184, 0.927, 20.878], [3.304, 4.4, 20.942], [0.629, 7.897, 22.996], [6.222, 7.86, 20.887], [2.001, 0.894, 24.466], [2.319, 9.622, 20.341], [0.942, 7.862, 20.838], [3.298, 6.144, 24.092], [8.929, 9.648, 18.648], [5.881, 4.395, 22.989], [6.758, 1.986, 18.706], [9.693, 7.897, 24.519], [4.448, 4.394, 24.517], [2.004, 7.897, 24.468], [9.137, 2.939, 18.923], [0.843, 4.426, 20.657], [8.541, 9.644, 24.087], [2.038, 6.148, 22.511], [-0.49, 2.646, 22.698], [4.757, 9.646, 22.699], [4.096, 2.825, 19.182], [8.543, 2.645, 24.088], [7.593, 2.607, 20.448], [-0.24, 0.909, 19.13], [4.444, 0.895, 24.519], [2.344, 2.594, 20.356], [7.251, 0.897, 24.452], [9.691, 0.895, 24.516], [-0.189, 7.864, 19.044], [6.177, 9.631, 18.947], [7.254, 4.397, 24.465], [9.739, 1.256, 17.078], [5.874, 0.896, 22.987], [7.284, 2.653, 22.504], [0.692, 2.683, 16.286], [-0.487, 6.147, 22.703], [9.695, 4.393, 24.518], [0.941, 0.9, 20.859], [0.627, 0.896, 22.994], [8.542, 6.143, 24.09], [9.187, 3.745, 16.013], [6.136, 4.383, 20.694], [5.877, 7.896, 22.986], [2.829, 4.975, 12.368], [2.38, 6.186, 20.438], [2.139, 7.96, 16.277], [8.612, 4.407, 20.889], [2.036, 2.642, 22.512], [5.036, 7.897, 19.063], [4.758, 2.646, 22.698], [7.576, 9.658, 20.38], [4.516, 7.584, 17.103], [6.708, 6.706, 18.728], [8.608, 9.727, 16.4], [8.785, 7.93, 20.491], [7.317, 8.142, 16.384], [1.186, 2.353, 18.724], [1.009, 6.007, 12.335], [9.932, 7.698, 16.897], [7.074, 4.408, 17.529], [7.868, 6.163, 16.915], [10.218, 2.251, 12.88], [4.502, 2.141, 14.683], [5.172, 4.438, 13.439], [8.295, 3.928, 14.506], [9.887, 4.39, 19.675], [3.488, 8.981, 16.737], [6.785, 1.247, 13.658], [2.37, 1.674, 16.253], [0.924, 9.658, 18.881], [5.963, 9.785, 13.378], [6.71, 3.317, 15.13], [8.525, 2.784, 13.236], [4.41, 4.55, 15.977], [0.13, 3.601, 11.783], [8.754, 0.894, 20.543], [7.378, 0.931, 15.914], [4.644, 4.347, 19.805], [3.773, 10.106, 15.431], [2.932, 5.853, 16.942], [1.424, 4.52, 16.625], [4.393, 6.947, 13.289], [4.648, 8.813, 12.266], [0.6, 7.8, 15.534], [4.857, 1.27, 17.088]]}, "run_times": ["melt and quench of 2 cells with the learned potential PET-MAD, 64 runs (177 atoms): 2,208 to 4,843 s each on 4 vCPUs (AMD EPYC, Intel Xeon).", "r²SCAN relaxation, 127 runs (177 atoms): 506 to 12,526 s each on 16 vCPUs (AMD EPYC, Intel Xeon).", "HSE06 single point, 4 runs (177 atoms): 598 to 713 s each on 16 vCPUs (AMD EPYC).", "r²SCAN relaxation, with no result as it passed its time limit: 21,604 s on 16 vCPUs (AMD EPYC)."]}